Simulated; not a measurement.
{"formula": "KBeInF6", "space_group": "P2_1/m", "property": "relaxed structure and formation energy", "method": {"name": "r²SCAN", "program": "dft", "known_error": "On oxides and halides in our tests, it missed measured formation enthalpies by 0.07 eV per atom and volumes by 1% on average. Its competing phases and elements may have used any of our builds. Put on one zero, their energies agreed within 0.13 meV per atom in nine of ten, but about one magnetic run in fifty ended in another state."}, "notes": ["DFT took every step of the relaxation. No distortion of lower symmetry was looked for, except any that an order of spins or orbitals brings, so the crystal may be unstable against one.", "The hull is built from a list of measured and predicted phases of these elements, in the same method. Most of those were relaxed by a learned potential and then loosely by DFT, which in a few left the potential's cell as it was.", "A label such as F1 counts that element's sites, in the structure's order.", "The formation energy is relative to bcc K, hcp Be, tetragonal In and F₂ molecules.", "Our list of phases has no other structure of this formula, so none was compared.", "The gap of a halide in r²SCAN is typically 25 to 35% too narrow, by our tests."], "values": {"formation_energy_eV_per_atom": -3.146, "energy_above_hull_meV_per_atom": 0, "cohesive_energy_eV_per_atom": 4.51, "band_gap_eV": 5.97, "gap_is_direct": false, "least_direct_gap_eV": 6.08, "density_g_per_cm3": 4.19, "volume_Å3_per_atom": 12.19, "magnetic_order": "none", "dimensions_of_bonding": 3, "is_polar": false, "nearest_neighbours_Å": {"Be–F": 1.53, "In–F": 2.13, "K–F": 2.72}, "neighbours": {"K": "12 F at 2.72 to 3.14 Å [distorted KF₁₂ anticuboctahedron; 2 more F at 3.66 Å]", "Be": "4 F (1 at 1.53, 1 at 1.54 and 2 at 1.57 Å) [BeF₄ tetrahedron, angles 106 to 112°]", "In": "8 F (7 at 2.13 to 2.19 and 1 at 2.54 Å)", "F1": "1 Be at 1.53 Å, 1 In at 2.19 Å and 1 K at 3.14 Å", "F2": "1 Be at 1.54 Å, 1 In at 2.54 Å and 3 K (2 at 2.82 and 1 at 2.85 Å)", "F3": "1 Be at 1.57 Å, 1 In at 2.13 Å and 2 K at 2.88 and 2.93 Å", "F4": "2 In at 2.16 and 2.17 Å (110° apart) and 2 K at 2.72 and 2.77 Å"}, "shortest_distances_of_other_pairs_Å": {"K–Be": 3.24, "In–In": 3.56, "Be–In": 3.56, "K–K": 3.75, "K–In": 3.86}, "lowest_mixture_of_other_formulas": [{"formula": "KIn2F7", "space_group": "Immm", "share_of_atoms": 0.556, "formation_energy_eV_per_atom": -2.902, "structure_is_from": "the Materials Project"}, {"formula": "KBe2F5", "space_group": "C2", "share_of_atoms": 0.444, "formation_energy_eV_per_atom": -3.43, "structure_is_by_analogy": true}], "energy_above_that_mixture_meV_per_atom": -9}, "structure": {"cell": {"a": 6.401, "b": 5.564, "c": 6.676, "beta": 112.72}, "sites": [["K", "2e", 0.0611, 0.25, 0.203], ["Be", "2e", 0.764, 0.25, 0.5384], ["In", "2e", 0.3956, 0.25, 0.8235], ["F", "2e", 0.5449, 0.25, 0.5787], ["F", "2e", 0.9756, 0.25, 0.7514], ["F", "4f", 0.2258, 0.5253, 0.5989], ["F", "4f", 0.3274, 0.0024, 0.0403]], "relaxed_in": "r²SCAN", "before_relaxation": {"source": "a guess, made by putting other elements into another crystal's structure, and relaxing or resizing it with learned potentials", "space_group": "P2_1/m", "cell": {"a": 6.436, "b": 5.545, "c": 6.688, "beta": 112.91}, "sites": [["K", "2e", 0.0594, 0.25, 0.2007], ["Be", "2e", 0.7636, 0.25, 0.5393], ["In", "2e", 0.3965, 0.25, 0.8229], ["F", "2e", 0.5457, 0.25, 0.5791], ["F", "2e", 0.9732, 0.25, 0.7528], ["F", "4f", 0.2254, 0.5245, 0.5973], ["F", "4f", 0.3277, 0.0028, 0.0393]]}}, "notes_on_the_results": {"notes": ["Through its 4 F, Be shares corners with 4 In. Through its 8 F, In shares edges with 2 In, and corners with 4 Be. That count leaves out K.", "The relaxed crystal is itself among the listed phases, one built by analogy with a form of KHoBeF₆.", "No moments survive from a start with parallel spins.", "The band gap is indirect, from the zone-boundary point k = (0.5, 0, −0.5) to Γ. The least direct gap lies at Γ. Here k is in the reciprocal axes of the conventional cell."]}, "run_times": {"relaxation_and_ground_state": ["The learned potential PET-MAD, first guess at the structure, which DFT may not use (18 atoms): 16 s on 4 vCPUs (AMD EPYC).", "r²SCAN single point, 2 runs (18 atoms, spin-polarised): 15 s (40 k-points) and 17 s (48 k-points) on 4 vCPUs (Intel Xeon).", "r²SCAN single point, 2 runs (18 atoms, 180 k-points): 7 to 15 s each on 16 vCPUs.", "r²SCAN relaxation, 2 runs (18 atoms): 9 s (48 k-points, 6 steps) and 12 s (40 k-points, 7 steps) on 16 vCPUs (Intel Xeon).", "r²SCAN relaxation (18 atoms, 30 k-points, 3 steps): 14 s on 4 vCPUs (Intel Xeon).", "r²SCAN single point with band energies (18 atoms, 40 k-points, bands at 112 k-points): 11 s on 16 vCPUs (Intel Xeon).", "r²SCAN single point with band energies (18 atoms, 40 k-points, bands at 25 k-points): 11 s on 4 vCPUs (Intel Xeon).", "Together these used 19 vCPU-minutes."]}}